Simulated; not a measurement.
{"formula": "NbMn3Pt12", "space_group": "P4/mmm", "property": "magnetic moments under pressure", "method": {"name": "r²SCAN, from cells of slightly less and more volume with the shape and atoms relaxed, at 0 K", "program": "dft", "known_error": "In our tests of r²SCAN on three strongly magnetic metals, the net moment's fall with pressure was within 12% of the measured one in two of them, but three times too small in YFe₂, and in 29 crystals whose d ln m/d ln V was 1 or more, another meta-GGA found no magnetic order in half, and typically differed by a factor of two in the rest."}, "notes": ["The values leave out spin–orbit coupling.", "The remaining notes are on the crystal's structure and ground state.", "r²SCAN can give a metal moments that are too large, or that the real one lacks, and can choose the wrong order."], "caution": "The crystal's structure or ground state is in some doubt; see the notes after the results.", "structure": {"cell": {"a": 3.935, "c": 15.657}, "sites": [["Nb", "1a", 0, 0, 0], ["Mn", "1b", 0, 0, 0.5], ["Mn", "2g", 0, 0, 0.2548], ["Pt", "1c", 0.5, 0.5, 0], ["Pt", "1d", 0.5, 0.5, 0.5], ["Pt", "2h", 0.5, 0.5, 0.2506], ["Pt", "4i", 0, 0.5, 0.1245], ["Pt", "4i", 0, 0.5, 0.376]], "relaxed_in": "r²SCAN", "starting_structure": "a calculated one from the Alexandria database"}, "values": {"log_moment_slope_with_log_volume": 0.43, "hydrostatic_bulk_modulus_GPa": 235}, "ground_state": {"method": "r²SCAN", "program": "dft", "energy_above_hull_meV_per_atom": 4, "magnetic_order": "antiferromagnetic", "kind_of_order_is_decided_in_this_method": false}, "notes_on_the_results": {"notes": ["With 2% less and more volume (steps of 0.02 in ln V), and the shape and atoms relaxed, in the same magnetic order, the pressure changes by +4.95 and −4.45 GPa, which is a bulk modulus of 235 GPa. Each 1% of volume changes a by 0.33% and c by 0.33%.", "The integral of the spin density's size, which is 0.96 μB per atom, changes by −0.86% when squeezed and by +0.87% when stretched, so d ln m/d ln V is 0.43.", "The remaining notes are on the crystal's structure and ground state.", "The magnetic order is undecided, since the lowest states are too close to rank with confidence."]}, "run_times": {"this_property": ["r²SCAN relaxation in a fixed cell, 5 runs (32 atoms, 196 k-points, spin-polarised): from 1.7 min to 3.4 min (both of those: 3 steps) on 16 vCPUs (Intel Xeon), summing to 12 min."]}}